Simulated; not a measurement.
{"formula": "CeEr3S6", "space_group": "P2_1/m", "property": "refractive index and optical absorption", "method": {"name": "r²SCAN by independent particles, moved to HSE06's gap, without excitons, local fields, phonons or spin–orbit coupling", "program": "our DFT code", "known_error": "We have no test on magnets or with 4f electrons held in the core, and in our tests on 54 other crystals with direct gaps over 1.2 eV, it missed the refractive index measured below the gap by 3% on average."}, "notes": ["Spin–orbit coupling, which is left out, splits a partly filled f shell, and may change the gap and this spectrum markedly.", "The onsets share the error of HSE06's gap. We have no test on such magnets, and in our tests on 44 magnetic insulators of 3d metals HSE06 missed the measured gap by 0.7 eV on average.", "The remaining notes are on the crystal's structure and ground state.", "Er is calculated as trivalent, with its 4f electrons held in the core, so their moment and levels are left out. Its PAW file is pslibrary's, regenerated with an added f projector that was set by agreement with VASP.", "r²SCAN leaves the 4f electron of trivalent Ce at the Fermi level, which can make an insulator a metal. A partly filled 4f shell has several states in r²SCAN, and a calculation can end in one that is up to 0.1 eV per atom above the lowest.", "Beside the open 4f shell of trivalent Ce, Eu or Yb, the gap in r²SCAN usually opens at the 4f levels, and was 4 to 8 times too narrow in our tests on five oxides.", "r²SCAN can choose the wrong magnetic order, or give one to a crystal that really has none."], "caution": "Some of these results are doubtful; see the notes after them.", "structure": {"cell": {"a": 11.007, "b": 3.965, "c": 11.265, "beta": 108.86}, "sites": [["Ce", "2e", 0.0498, 0.25, 0.1949], ["Er", "2e", 0.1611, 0.25, 0.5872], ["Er", "2e", 0.4429, 0.25, 0.3333], ["Er", "2e", 0.679, 0.25, 0.0012], ["S", "2e", 0.12, 0.25, 0.9633], ["S", "2e", 0.3935, 0.25, 0.5576], ["S", "2e", 0.478, 0.25, 0.1116], ["S", "2e", 0.7318, 0.25, 0.7709], ["S", "2e", 0.8025, 0.25, 0.2511], ["S", "2e", 0.918, 0.25, 0.5922]], "relaxed_in": "r²SCAN", "starting_structure": "a calculated one from the Materials Project"}, "values": {"refractive_index_at_long_wavelengths": 2.39, "electronic_permittivity": 5.73, "refractive_index_at_589_nm": 2.47, "refractive_index_at_589_nm_by_polarisation": {"at 42° from b": 2.42, "at 39° from a": 2.49, "at 34° from c": 2.51}, "birefringence_at_long_wavelengths": 0.035, "birefringence_at_589_nm": 0.089, "abbe_number": null, "onset_of_direct_absorption_at_1_per_μm_eV": 1.82, "onset_above_band_gap_eV": 0.06, "onset_of_direct_absorption_at_10_per_μm_eV": 4.01, "direct_absorption_at_589_nm_per_μm": 0.96, "efficiency_of_an_ideal_solar_cell_0.5_μm_thick_by_direct_absorption_percent": 16.5}, "ground_state": {"method": "r²SCAN", "program": "our DFT code", "energy_above_hull_meV_per_atom": 0, "magnetic_order_without_the_4f_moments_of_Er": "ferromagnetic", "kind_of_order_is_decided_in_this_method": false}, "notes_on_the_results": {"notes": ["Every transition is moved up by 1.31 eV, which makes the least direct gap 1.76 eV, as in HSE06. That is also its band gap.", "The transition across r²SCAN's least direct gap, at Γ, is weak: its Kane energy 2|p|²/m is 0.06 eV, as a mean over polarisations. The first transition at that point whose mean Kane energy is 1 eV or more lies 2.30 eV higher.", "Some polarisation reaches 1 per μm at 1.77 eV, and each has done so by 3.12 eV. But they don't all reach it at once until 3.40 eV.", "Up to 9 eV, the mean ε₂, smoothed, has peaks of 0.31 at 2.0 eV and 8.6 at 8.2 eV.", "Light of 589 nm lies above the direct gap, so the index there is the real part of a complex one, which we haven't tested and which can change fast with the wavelength. The mean index rises by 0.0350 from 656 to 486 nm, for an Abbe number of 42.1, which doesn't count, since the crystal absorbs at or near those wavelengths.", "Sunlight (AM1.5G) offers 20.7 mA/cm² above the band gap of 1.76 eV, of which a film 500 nm thick on a mirror, with no reflection at its front, absorbs 12.3. With only the radiative loss of a perfect absorber with that gap, a film's efficiency would be 16.5%. That is as uncertain as the absorption near the edge.", "The shift exceeds the gap that it corrects, so the strength of the absorption near the edge is uncertain. Where that absorption is strong, the index is uncertain too, even at long wavelengths. In a magnet one shift for all transitions is crude, and those within an ion's own shell, which colour many such crystals, are missing. Its magnetic order, with its orbitals, has less symmetry than the given structure, and so adds to any difference between polarisations. Domains, or warmth, would average that part out. The 4f electrons of Er are held in the core, so every transition from or to them is missing, and the real crystal can absorb light below these onsets. r²SCAN misplaces the f levels of Ce, so the transitions from or to them are unreliable.", "The remaining notes are on the crystal's structure and ground state.", "One compound that might be among its lowest competing phases, CeErS₃ (from the Materials Project, space group Pnma, with 60 atoms in its primitive cell), went uncalculated, so the energy above the hull may be too low.", "The magnetic order is undecided, since the lowest states are too close to rank with confidence.", "The gap depends on the order: in r²SCAN and on the same k-points, another state, with opposed spins and no net moment, has a gap that is 0.06 eV wider."]}, "run_times": {"this_property": ["Our DFT code, HSE06 single point with band energies (20 atoms, 20 k-points, bands at 5 k-points, spin-polarised): 28 min on 32 vCPUs (AMD EPYC).", "Our DFT code, r²SCAN single point with independent-particle optics, with its SCF unconverged, 2 runs (20 atoms, 90 k-points, 140 empty bands, spin-polarised): 4.6 to 14 min each on 16 vCPUs (AMD EPYC).", "Our DFT code, r²SCAN single point with independent-particle optics, 2 runs (20 atoms, 90 k-points, spin-polarised): 7.5 min (1 k-point for the optics, 79 empty bands) and 22 min (140 empty bands) on 32 vCPUs (AMD EPYC).", "Together these used 36 vCPU-hours."]}}